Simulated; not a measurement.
{"formula": "K3NpO2F5", "space_group": "I4_1/amd", "property": "phonon spectrum", "method": {"name": "harmonic phonons by finite displacements in r²SCAN", "program": "Our DFT code for the forces and phonopy 4.13 for the interpolation, with our own scripts for the force constants and sums", "known_error": "In our tests of r²SCAN, 11 of 136 crystals with a measured structure had an imaginary mode, and in 7 crystals whose lowest mode was at 20i to 73i cm⁻¹, VASP's lay within 9 cm⁻¹ of it."}, "notes": ["The force constants are from frozen waves at 3 distinct wavevectors, on a superlattice that is at least 12 Å across.", "The LO–TO splitting is from Born charges and ε∞ found by perturbation theory in our DFT code with PBEsol+U, on the crystal as relaxed in PBEsol+U, with a U of 4 eV on Np, so the longitudinal modes and the highest frequency are less sure than the rest.", "The optical frequencies at Γ are without the shift of the longitudinal modes.", "The zone's boundary is listed only where a wave doubles the cell.", "The dispersion's lines are in the reciprocal axes of the conventional cell, and run from Γ up to the wave that doubles the primitive cell. A point with * is interpolated, which is least sure for the lowest branches, and can make a real mode imaginary. At ζ = 0 the longitudinal modes have their shift for that direction. Only the lowest and the highest modes are listed, and … stands for the rest.", "A negative frequency is an imaginary one.", "Wavevectors q are in the reciprocal axes of the conventional cell.", "The vibrations are calculated without spin–orbit coupling, which can shift them with such heavy atoms.", "We haven't tested the vibrations of any compound of Np, Pu, Am or Cm against measurement.", "The remaining notes are on the crystal's structure and ground state.", "A partly filled 5f shell has several states in r²SCAN, and a calculation can end in one that is up to 0.1 eV per atom above the lowest, with another gap and another ranking of the magnetic orders.", "The ground state's moments on neptunium are the spins alone, without the orbital moments that spin–orbit coupling brings. The real moments on neptunium, and their order, may be quite different, or they may vanish.", "r²SCAN puts the filled 5f levels of neptunium too high and the empty ones too low, so the real gap may be much wider than r²SCAN's, as it was by 1.5 to 2 eV in our tests of three dioxides.", "With spin–orbit coupling a gap in r²SCAN is usually too narrow, so it needn't be nearer the real one than the gap without.", "r²SCAN can choose the wrong magnetic order, or give one to a crystal that really has none."], "caution": "Some of these results are doubtful; see the notes after them.", "values": {"has_imaginary_modes": true, "most_imaginary_frequency_cm-1": -47, "most_imaginary_at": "q = (0, 0, 1)", "highest_frequency_cm-1": 899, "optical_frequencies_at_gamma_cm-1": [-47, -46, -32, -32, 28, 28, 39, 39, 47, 47, 50, 51, 51, 57, 59, 61, 66, 66, 68, 76, 76, 76, 78, 91, 91, 96, 98, 99, 99, 109, 110, 113, 113, 115, 115, 115, 120, 123, 123, 125, 127, 127, 129, 132, 132, 136, 137, 143, 143, 148, 149, 152, 152, 160, 160, 166, 166, 166, 170, 180, 180, 183, 185, 188, 191, 193, 193, 194, 194, 203, 203, 203, 207, 212, 213, 213, 213, 242, 243, 249, 251, 251, 263, 264, 264, 268, 271, 273, 273, 274, 280, 284, 284, 294, 296, 296, 296, 300, 303, 304, 304, 312, 319, 328, 350, 350, 356, 358, 358, 359, 359, 361, 361, 362, 374, 384, 398, 424, 440, 451, 458, 787, 787, 794, 801, 861, 861, 872, 872], "highest_longitudinal_frequency_at_gamma_cm-1": 890, "frequencies_at_zone_boundary_cm-1": {"q = (0, 0, 1)": [-47, -47, -11, -11, 28, 28, 33, 33, 36, 36, 41, 41, 42, 42, 44, 44, 59, 59, 60, 60, 61, 61, 75, 75, 83, 83, 91, 91, 92, 92, 102, 102, 105, 105, 115, 115, 116, 116, 117, 117, 119, 119, 128, 128, 136, 136, 142, 142, 143, 143, 145, 145, 146, 146, 155, 155, 156, 156, 161, 161, 166, 166, 176, 176, 181, 181, 186, 186, 192, 192, 194, 194, 205, 205, 206, 206, 219, 219, 222, 222, 242, 242, 252, 252, 261, 261, 262, 262, 270, 270, 271, 271, 277, 277, 288, 288, 294, 294, 296, 296, 304, 304, 305, 305, 313, 313, 347, 347, 349, 349, 357, 357, 359, 359, 364, 364, 373, 373, 425, 425, 432, 432, 456, 456, 786, 786, 799, 799, 860, 860, 873, 873], "q = (1/2, 1/2, 0)": [-16, -16, 22, 22, 31, 31, 37, 37, 39, 39, 44, 44, 55, 55, 58, 58, 65, 65, 66, 66, 74, 74, 78, 78, 87, 87, 88, 88, 98, 98, 103, 103, 105, 105, 107, 107, 114, 114, 118, 118, 122, 122, 123, 123, 131, 131, 134, 134, 141, 141, 142, 142, 144, 144, 152, 152, 155, 155, 161, 161, 167, 167, 172, 172, 173, 173, 183, 183, 190, 190, 194, 194, 201, 201, 218, 218, 219, 219, 225, 225, 249, 249, 252, 252, 259, 259, 264, 264, 272, 272, 273, 273, 277, 277, 288, 288, 292, 292, 298, 298, 298, 298, 300, 300, 321, 321, 323, 323, 348, 348, 356, 356, 358, 358, 374, 374, 377, 377, 428, 428, 438, 438, 439, 439, 789, 789, 789, 789, 858, 858, 898, 898]}, "dispersion_cm-1": {"(ζ, 0, 0)": {"ζ = 0": [-47, -46, -32, -32, 0, 0, 0, 28, 31, 39, 39, 47, 49, 50, 51, 51, 57, 59, 61, 65, "…", 794, 801, 861, 872, 872, 890], "ζ = 1/2*": [-40, -12, -11, -8, 21, 24, 27, 36, 37, 42, 44, 44, 45, 51, 53, "…", 793, 861, 873, 879, 888], "ζ = 1": [-47, -47, -11, -11, 28, 28, 33, 33, 36, 36, 41, 41, 42, 42, 43, 43, 59, 59, 60, 60, 61, 61, 75, 75, 83, 83, 91, 91, 92, 92, "…", 456, 456, 786, 786, 799, 799, 860, 860, 873, 873]}, "(ζ, ζ, 0)": {"ζ = 0": [-47, -46, -32, -32, 0, 0, 0, 28, 31, 39, 39, 47, 49, 50, 51, 51, 57, 59, 61, 65, "…", 794, 801, 861, 872, 872, 890], "ζ = 1/4*": [-40, -33, -4, 21, 22, 28, 29, 40, 41, 41, 43, 48, 50, 50, 54, 55, "…", 795, 858, 866, 885, 895], "ζ = 1/2": [-16, -16, 22, 22, 31, 31, 37, 37, 39, 39, 44, 44, 55, 55, 58, 58, 65, 65, 66, 66, 74, 74, 78, 78, 87, 87, 88, 88, 98, 98, "…", 439, 439, 789, 789, 789, 789, 858, 858, 898, 898]}, "(0, 0, ζ)": {"ζ = 0": [-47, -46, -32, -32, 0, 0, 0, 28, 28, 39, 39, 47, 47, 50, 51, 51, 57, 59, 61, 65, 65, 68, 76, 76, "…", 787, 794, 801, 861, 861, 872, 872], "ζ = 1/2*": [-47, -46, -23, -23, 16, 16, 30, 30, 33, 37, 37, 43, 43, 49, 49, 50, 51, 53, 63, 63, 65, 67, "…", 787, 796, 801, 861, 861, 873, 873], "ζ = 3/4*": [-47, -47, -15, -15, 24, 24, 33, 33, 36, 36, 40, 40, 41, 44, 47, 47, 52, 57, 60, 60, 63, 66, "…", 787, 798, 800, 860, 860, 873, 873], "ζ = 1": [-47, -47, -11, -11, 28, 28, 33, 33, 36, 36, 41, 41, 42, 42, 43, 43, 59, 59, 60, 60, 61, 61, 75, 75, 83, 83, 91, 91, 92, 92, "…", 456, 456, 786, 786, 799, 799, 860, 860, 873, 873]}}, "density_of_states": {"bin_width_cm-1": 50, "percent_of_modes": [8, 13, 18, 14, 8, 14, 6, 7, 4, 1, 0, 0, 0, 0, 0, 3, 0, 3], "percent_imaginary": 1.9}, "mean_frequency_cm-1": null, "zero_point_energy_meV_per_atom": null, "vibrational_entropy_J_per_K_mol_atoms": null, "isochoric_heat_capacity_J_per_K_mol_atoms": null}, "structure": {"origin_choice": 2, "cell": {"a": 9.171, "c": 18.069}, "sites": [["K", "4a", 0, 0.75, 0.125], ["K", "4b", 0, 0.25, 0.375], ["K", "16f", 0.2067, 0, 0], ["Np", "8e", 0, 0.25, 0.1475], ["O", "16h", 0, 0.0542, 0.6014], ["F", "8e", 0, 0.25, 0.0196], ["F", "16h", 0, 0.0184, 0.1032], ["F", "16h", 0, 0.1023, 0.2458]], "relaxed_in": "r²SCAN", "starting_structure": "a calculated one from the Materials Project"}, "ground_state": {"method": "r²SCAN", "program": "our DFT code", "energy_above_hull_meV_per_atom": 0, "magnetic_order": "ferromagnetic", "kind_of_order_is_decided_in_this_method": false}, "notes_on_the_results": {"notes": ["There are imaginary modes at 3 of the 3 wavevectors that were calculated. The lowest calculated mode is 47i cm⁻¹ at the zone-boundary point q = (0, 0, 1). It has 43% of its kinetic energy on F, 31% on K and 26% on O, and moves the atoms mostly perpendicular to c. So the crystal would distort at 0 K, unless zero-point motion prevents it. Heat can make such a structure stable, which harmonic phonons can't show.", "The sums over the modes don't count as values, since they need every mode to be real. With every imaginary mode, which is 1.9% of all, taken as a real one of the same size, the sums over the zone give a mean frequency of 230 cm⁻¹, a zero-point energy of 42.7 meV per atom, and at 298 K an entropy of 32.1 and a heat capacity of 21.9 J/(K·mol of atoms). The lowest gap in the spectrum runs from 232 to 242 cm⁻¹.", "The forces are those of its calculated ferromagnetic order at 0 K.", "The remaining notes are on the crystal's structure and ground state.", "The magnetic order is undecided, since the lowest states are too close to rank with confidence.", "The ground state's band edges weren't searched for again with spin–orbit coupling, so its gap with that may be too wide."]}, "run_times": {"this_property": ["Our DFT code, r²SCAN single point, 53 runs (spin-polarised): from 30 s (44 atoms, 32 k-points) to 25 min (88 atoms, 16 k-points) on 16 vCPUs, summing to 9.4 h.", "Our DFT code, PBEsol+U single point, 2 runs (44 atoms, 16 k-points, spin-polarised): 66 s to 1.8 min each on 4 vCPUs (Intel Xeon).", "Our DFT code, PBEsol+U single point (44 atoms, 75 k-points, spin-polarised): 24 s on 16 vCPUs (AMD EPYC).", "Our DFT code, PBEsol+U search for the lowest filling of the orbitals (44 atoms, 9 k-points, spin-polarised, light settings): 3.5 min on 4 vCPUs (Intel Xeon).", "Our DFT code, PBEsol+U relaxation (44 atoms, 16 k-points, spin-polarised, 5 steps): 2.3 min on 16 vCPUs (Intel Xeon).", "Our DFT code, PBEsol+U single point with band energies, 2 runs (44 atoms, 75 k-points, spin-polarised): 1.9 min (bands at 32 k-points) and 2.9 min (bands at 28 k-points) on 16 vCPUs (Intel Xeon).", "Our DFT code, PBEsol+U DFPT permittivity and Born charges with their ground state (44 atoms, 16 k-points, spin-polarised): 13 min on 16 vCPUs (Intel Xeon).", "phonopy, phonon spectrum and thermal properties from given force constants (44 atoms): 10 s on 4 vCPUs (AMD EPYC).", "phonopy, phonon density of states from given force constants (44 atoms): 6 s on 4 vCPUs (AMD EPYC).", "phonopy, phonon dispersion from given force constants (44 atoms): 3 s on 4 vCPUs (AMD EPYC).", "Together these used 157 vCPU-hours."]}}